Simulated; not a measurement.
{"formula": "Mo5Si3", "space_group": "I4/mcm", "property": "relaxed structure and ground state", "method": {"name": "r²SCAN", "program": "ABINIT 10.8.3", "in_general": "The crystal is relaxed with density functional theory in ABINIT, a plane-wave PAW code, using r²SCAN, a meta-GGA functional, with spin. DFT starts from a learned potential's guess (PET-MAD or PET-OMat) where that lies near the starting structure, and from the starting structure too where the guess goes far. A few collinear magnetic orders are tried wherever a moment survives, and the relaxation keeps the starting symmetry unless such an order lowers it. All this is at 0 K, for perfectly ordered crystals, without zero-point energy, spin–orbit coupling, a Hubbard U or long-range dispersion forces. ABINIT's PAW files are the JTH set, which was made with PBE."}, "values": {"volume_Å3_per_atom": 14.26, "density_g_per_cm3": 8.21, "formation_energy_eV_per_atom": -0.397, "band_gap_eV": 0.0, "magnetic_order": "none"}, "structure": {"cell": {"a": 9.651, "c": 4.899}, "sites": [["Mo", "4b", 0, 0.5, 0.25], ["Mo", "16k", 0.0768, 0.2239, 0], ["Si", "4a", 0, 0, 0.25], ["Si", "8h", 0.1672, 0.6672, 0]], "relaxed_in": "r²SCAN", "starting_structure": "a measured one from the Crystallography Open Database", "before_relaxation": {"space_group": "I4/mcm", "cell": {"a": 9.62, "c": 4.9}, "sites": [["Mo", "4b", 0, 0.5, 0.25], ["Mo", "16k", 0.074, 0.223, 0], ["Si", "4a", 0, 0, 0.25], ["Si", "8h", 0.17, 0.67, 0]]}}, "measured": ["Measured at an unlisted temperature: a = 9.620 Å and c = 4.900 Å (Acta Chemica Scandinavica 9, 1107, 1955; COD 1537674). The relaxed volume is 0.6% larger. In the measured cell, the relaxed fractional coordinates put every atom within 0.04 Å of its measured place."], "notes_on_the_results": {"notes": ["Relaxed Mo₅Si₃: space group I4/mcm, 16 atoms in the primitive cell, 14.26 Å³ per atom, 8.21 g/cm³", "Neighbours: Mo1 has 10 Mo (2 at 2.45 and 8 at 3.02 Å) and 4 Si at 2.59 Å. Mo2 has 6 Si at 2.53 to 2.80 Å and 9 Mo at 2.72 to 3.23 Å. Si1 has 2 Si at 2.45 Å and 8 Mo at 2.59 Å. Si2 has 10 Mo at 2.53 to 2.80 Å.", "Formation energy: −0.397 eV per atom, from bcc Mo (space group Im-3m) and Si (space group Fd-3m).", "Magnetism: no moments. No lower state came from starting with parallel spins.", "Band gap (r²SCAN): none, so it is a metal. The density of states at the Fermi level, averaged over about 0.1 eV, is 0.50 per eV per atom."]}, "run_times": {"this_calculation": ["The learned potential PET-MAD, first guess at the structure, which DFT may not use (16 atoms): 11 s on 4 vCPUs (AMD EPYC).", "ABINIT, r²SCAN single point, 4 runs (16 atoms): from 6.1 min (160 k-points, light settings) to 24 min (160 k-points, spin-polarised, light settings) on 16 vCPUs, summing to 46 min.", "The learned potential PET-OMat, finite-difference Hessian to precondition DFT's relaxation, 2 runs (16 atoms): 9 to 10 s each on 4 vCPUs (AMD EPYC).", "ABINIT, r²SCAN relaxation, 2 runs (16 atoms): 13 min (192 k-points, 2 steps) and 20 min (81 k-points, 3 steps) on 16 vCPUs.", "ABINIT, r²SCAN single point with band energies (16 atoms, 192 k-points, bands at 82 k-points): 12 min on 16 vCPUs (AMD EPYC).", "Together these used 24 vCPU-hours."]}}